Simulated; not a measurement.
{"formula": "BaNd2CoS5", "space_group": "I4/mcm", "property": "altermagnetism and spin splitting", "method": {"name": "r²SCAN", "program": "our DFT code", "known_error": "Its classing of a given order agreed with a second analysis for all 137 antiferromagnets in our tests, so it is as sure as the calculated order and structure."}, "notes": ["The class leaves out the moments of the 4f electrons that are held in the core, and so holds only while those have no order of their own.", "The remaining notes are on the crystal's structure and ground state.", "Nd is calculated as trivalent, with its 4f electrons held in the core, so their moment and levels are left out. Its PAW file is pslibrary's, regenerated with an added f projector that was set by agreement with VASP.", "r²SCAN can choose the wrong magnetic order, or give one to a crystal that really has none."], "caution": "The crystal's structure or ground state is in some doubt; see the notes after the results.", "structure": {"cell": {"a": 7.869, "c": 13.562}, "sites": [["Ba", "4a", 0, 0, 0.25], ["Nd", "8h", 0.163, 0.663, 0], ["Co", "4b", 0, 0.5, 0.25], ["S", "4c", 0, 0, 0], ["S", "16l", 0.1464, 0.6464, 0.3647]], "relaxed_in": "r²SCAN", "starting_structure": "a measured one from the Crystallography Open Database"}, "values": {"is_altermagnet_without_4f_moments": false, "largest_spin_moment_within_a_sphere_without_4f_moments_μB": 2.26}, "ground_state": {"method": "r²SCAN", "program": "our DFT code", "energy_above_hull_meV_per_atom": 5, "magnetic_order_without_4f_moments": "antiferromagnetic"}, "notes_on_the_results": {"notes": ["In the calculated order, spins are opposed in all of the Co–Co pairs at 5.56 Å and in all at 6.78 Å. The real crystal's pattern can be another.", "It isn't an altermagnet, since an inversion takes one spin's atoms to the other's, which makes the two spins' bands the same at every k-point. None of the orders that were searched is one.", "The remaining notes are on the crystal's structure and ground state.", "Without a U, the gap in r²SCAN of a compound with moments on an open d shell can be several times too narrow."]}}